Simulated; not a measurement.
{"formula": "La3YTi4O14", "space_group": "R-3m", "property": "surface energy and band edges", "of": {"face": "(1 0 -1 1)", "terminations": ["3 O, with LaTi3 at 0.45 Å beneath it as cut", "3 O, with O at 0.34 Å beneath it as cut"]}, "method": {"name": "r²SCAN on a slab", "program": "dft"}, "notes": ["The cut breaks 6.5 La–O (2.28 to 2.59 Å), 6.5 Ti–O (1.98 Å) and 2.2 Y–O (2.56 Å) bonds per nm², for the two new faces together.", "The slab's two sides differ, so its energy and stress are their means, and any pair of numbers is in the order of the terminations.", "The slab is bare and stoichiometric. A learned potential (PET-OMat) chose its cut.", "The remaining notes are on the crystal's structure and ground state.", "In a wide-gap oxide of Ti, V, Nb, Ta, Mo or W, the gap in r²SCAN is typically 0 to 15% below the measured edge of absorption, by our tests."], "caution": "Some of these results are doubtful; see the notes after them.", "structure": {"cell": {"a": 7.314, "c": 17.926}, "sites": [["La", "9d", 0.5, 0, 0.5], ["Y", "3a", 0, 0, 0], ["Ti", "3b", 0, 0, 0.5], ["Ti", "9e", 0.5, 0, 0], ["O", "6c", 0, 0, 0.1188], ["O", "18h", 0.1321, 0.8679, 0.441], ["O", "18h", 0.134, 0.866, 0.6902]], "relaxed_in": "r²SCAN", "starting_structure": "a calculated one from the Materials Project", "slab": {"atoms": 66, "thickness_A": 17.9, "surface_cell": {"a": 7.32, "b": 7.32, "gamma": 120.0}}}, "values": {"mean_surface_energy_J_per_m2": null, "ionisation_energy_eV": null, "electron_affinity_eV": null}, "ground_state": {"method": "r²SCAN", "program": "dft", "energy_above_hull_meV_per_atom": 50, "magnetic_order": "none"}, "notes_on_the_results": {"notes": ["As cut, the slab has an electric field inside, from a polar cut or from charge that passes between its sides, and it wasn't relaxed. Another termination of this face needn't have one. Such a field tilts a slab's levels, and makes its energy depend on its thickness. So its figures are unreliable, and none is given as a value."], "on_the_method": {"known_error": "None applies, since it gives no value."}}, "run_times": {"this_property": ["The learned potential PET-OMat, first guess at the structure, which DFT may not use (22 atoms): 15 s on 4 vCPUs (AMD EPYC).", "The learned potential PET-OMat, screening and relaxations of candidate slabs, 6 runs (at most 128 atoms): from 93 s (1 face) to 6.6 min (12 faces) on 16 vCPUs, summing to 18 min.", "r²SCAN single point, 21 runs: from 16 s (22 atoms, 66 k-points) to 5.2 min (110 atoms, 48 k-points, cell with vacuum) on 16 vCPUs, summing to 37 min.", "r²SCAN single point, 4 runs (176 atoms, 32 k-points, cell with vacuum): 7.5 to 8.2 min each on 32 vCPUs (AMD EPYC), summing to 31 min.", "r²SCAN single point, 5 runs (22 atoms): from 11 s (45 k-points) to 26 s (99 k-points) on 4 vCPUs (Intel Xeon), summing to 82 s.", "r²SCAN relaxation in a fixed cell, 2 runs (6 k-points, cell with vacuum): 45 s (66 atoms, 7 steps) and 2.2 min (110 atoms, 14 steps) on 16 vCPUs (AMD EPYC).", "r²SCAN single point with band energies (110 atoms, 6 k-points, bands at 17 k-points, cell with vacuum): 1.8 min on 16 vCPUs (AMD EPYC).", "r²SCAN single point with band energies (22 atoms, 3×3×3 k-mesh, bands at 1 k-point): 5 s on 4 vCPUs (Intel Xeon).", "HSE06 single point with band energies (22 atoms, 3×3×3 k-mesh, bands at 5 k-points): 31 s on 16 vCPUs (AMD EPYC).", "Together these used 33 vCPU-hours.", "These runs were for 9 cuts of its faces together."]}}